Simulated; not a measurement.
{"formula": "C11H16N2O3", "space_group": "P-1", "property": "relaxed structure and formation energy", "method": {"name": "r²SCAN+rVV10", "program": "dft", "known_error": "On molecular and organic crystals with hydrogen in our tests, none with a Hubbard U, it put 14 formation energies 0.1 eV per atom below their measured enthalpies, and made volumes 5% too small, on average. Its competing phases and elements may have used any of our builds. Put on one zero, their energies agreed within 0.13 meV per atom in nine of ten, but about one magnetic run in fifty ended in another state."}, "notes": ["The hull is built from a list of measured and predicted phases of these elements, in the same method. Most of those were relaxed by a learned potential and then loosely by DFT, which in a few left the potential's cell as it was.", "The formation energy leaves out zero-point energy, which matters with so much hydrogen, and in our tests those of compounds rich in N–H bonds lay 0.06 to 0.19 eV per atom below their measured enthalpies.", "The cohesive energy is relative to free atoms, and not to free molecules.", "An organic compound can lie far above the hull and still keep, since its bonds change only over high barriers.", "The groups are judged by their atoms' distances, and leave out bonds to metals.", "A label such as C1 counts that element's sites, in the structure's order.", "The formation energy is relative to graphite, H₂ molecules, O₂ molecules and N₂ molecules.", "Our list of phases has no other structure of this formula, so none was compared.", "In a crystal of molecules, the gap in r²SCAN+rVV10 was typically 35 to 45% narrower than by G₀W₀ in our tests."], "values": {"formation_energy_eV_per_atom": -0.289, "energy_above_hull_meV_per_atom": 146, "cohesive_energy_eV_per_atom": 4.67, "band_gap_eV": 3.9, "gap_is_direct": false, "least_direct_gap_eV": 3.93, "density_g_per_cm3": 1.38, "volume_Å3_per_atom": 8.45, "magnetic_order": "none", "covalent_groups_of_non_metals_per_formula_unit": {"C11H16N2O3": 1}, "dimensions_of_bonding": 0, "is_polar": false, "nearest_neighbours_Å": {"H–N": 1.03, "C–H": 1.08, "C–O": 1.21, "C–C": 1.33, "C–N": 1.37}, "neighbours": {"C1 and C11": "1 O at 1.21 Å, 1 N at 1.38 to 1.39 Å and 1 C at 1.51 to 1.52 Å", "C2 and C9": "3 H at 1.09 to 1.10 Å and 1 C at 1.52 to 1.53 Å", "C3": "1 H at 1.10 Å and 3 C (1 at 1.52, 1 at 1.53 and 1 at 1.57 Å)", "C4": "3 H (1 at 1.08 and 2 at 1.09 Å) and 1 N at 1.46 Å", "C5": "4 C at 1.51 to 1.57 Å", "C6": "1 O at 1.23 Å and 2 N at 1.37 and 1.38 Å", "C7": "2 H at 1.08 and 1.09 Å (117° apart) and 1 C at 1.33 Å", "C8": "2 H at 1.09 Å (109° apart) and 2 C at 1.50 and 1.55 Å (C–C–C 112°)", "C10": "1 H at 1.09 Å and 2 C at 1.33 and 1.50 Å (C–C–C 124°)", "H1, H2, H3, H4, H5, H6, H7, H8, H9, H10, H11, H12, H13, H14 and H15": "1 C at 1.08 to 1.10 Å", "H16": "1 N at 1.03 Å, facing 1 O at 1.82 Å (N–H···O 173°)", "O1, O2 and O3": "1 C at 1.21 to 1.23 Å", "N1": "3 C (1 at 1.38, 1 at 1.39 and 1 at 1.46 Å)", "N2": "1 H at 1.03 Å and 2 C at 1.37 and 1.38 Å (C–N–C 127°)"}, "lowest_mixture_of_other_formulas": [{"formula": "NH3·H2O", "space_group": "Pbca", "share_of_atoms": 0.438, "formation_energy_eV_per_atom": -0.675}, {"formula": "C", "share_of_atoms": 0.312}, {"formula": "CH4", "space_group": "I-43m", "share_of_atoms": 0.156, "formation_energy_eV_per_atom": -0.258, "structure_is_from": "the Materials Project"}, {"formula": "H2O", "space_group": "R-3", "share_of_atoms": 0.094, "formation_energy_eV_per_atom": -1.067, "structure_is_from": "the Materials Project"}], "energy_above_that_mixture_meV_per_atom": 146}, "structure": {"cell": {"a": 6.282, "b": 7.769, "c": 11.756, "alpha": 77.42, "beta": 82.14, "gamma": 75.8}, "sites": [["C", "2i", 0.0228, 0.2984, 0.2707], ["C", "2i", 0.1141, 0.0025, 0.1254], ["C", "2i", 0.1355, 0.9759, 0.2561], ["C", "2i", 0.1595, 0.4035, 0.8294], ["C", "2i", 0.2176, 0.1369, 0.2836], ["C", "2i", 0.2211, 0.4626, 0.1064], ["C", "2i", 0.2336, 0.3523, 0.5186], ["C", "2i", 0.2793, 0.0998, 0.4111], ["C", "2i", 0.2782, 0.7909, 0.3016], ["C", "2i", 0.3443, 0.2574, 0.4393], ["C", "2i", 0.421, 0.1635, 0.203], ["H", "2i", 0.0297, 0.0143, 0.6981], ["H", "2i", 0.0116, 0.1345, 0.0914], ["H", "2i", 0.0361, 0.9012, 0.1086], ["H", "2i", 0.0845, 0.3196, 0.5676], ["H", "2i", 0.1432, 0.3169, 0.9145], ["H", "2i", 0.1393, 0.0654, 0.47], ["H", "2i", 0.1741, 0.3252, 0.7611], ["H", "2i", 0.215, 0.6868, 0.2762], ["H", "2i", 0.2758, -0.0129, 0.0752], ["H", "2i", 0.3045, 0.4598, 0.8202], ["H", "2i", 0.286, 0.4652, 0.5375], ["H", "2i", 0.2768, 0.7606, 0.3967], ["H", "2i", 0.417, 0.982, 0.4197], ["H", "2i", 0.4486, 0.7806, 0.2646], ["H", "2i", 0.4936, 0.2927, 0.3915], ["H", "2i", 0.4609, 0.6593, 0.935], ["O", "2i", 0.1444, 0.7015, 0.6639], ["O", "2i", 0.2266, 0.5976, 0.0301], ["O", "2i", 0.4044, 0.9468, 0.7921], ["N", "2i", 0.0352, 0.447, 0.1817], ["N", "2i", 0.4013, 0.3211, 0.1201]], "relaxed_in": "r²SCAN+rVV10", "before_relaxation": {"source": "a measured one from the Crystallography Open Database", "space_group": "P-1", "cell": {"a": 6.416, "b": 7.956, "c": 11.957, "alpha": 77.57, "beta": 80.84, "gamma": 75.52}, "sites": [["C", "2i", 0.0318, 0.2967, 0.2716], ["C", "2i", 0.1185, 0.013, 0.1245], ["C", "2i", 0.1419, 0.9828, 0.2531], ["C", "2i", 0.1499, 0.4091, 0.8239], ["C", "2i", 0.2236, 0.1386, 0.2817], ["C", "2i", 0.2261, 0.4609, 0.1091], ["C", "2i", 0.2382, 0.3492, 0.5113], ["C", "2i", 0.2828, 0.1007, 0.4062], ["C", "2i", 0.2853, 0.8, 0.2918], ["C", "2i", 0.3475, 0.2548, 0.4349], ["C", "2i", 0.4222, 0.1678, 0.201], ["H", "2i", 0.0056, 0.0158, 0.7041], ["H", "2i", 0.0299, 0.1315, 0.1006], ["H", "2i", 0.0485, 0.9246, 0.1101], ["H", "2i", 0.1082, 0.3221, 0.5531], ["H", "2i", 0.1333, 0.3292, 0.8979], ["H", "2i", 0.1569, 0.0737, 0.4605], ["H", "2i", 0.1657, 0.3442, 0.7609], ["H", "2i", 0.2257, 0.7093, 0.2723], ["H", "2i", 0.2621, 0.0023, 0.0803], ["H", "2i", 0.279, 0.4562, 0.8192], ["H", "2i", 0.289, 0.4447, 0.5248], ["H", "2i", 0.2896, 0.779, 0.3753], ["H", "2i", 0.404, 0.9955, 0.4161], ["H", "2i", 0.4324, 0.7949, 0.2525], ["H", "2i", 0.4767, 0.2857, 0.3947], ["H", "2i", 0.478, 0.659, 0.926], ["O", "2i", 0.1331, 0.7034, 0.6626], ["O", "2i", 0.2302, 0.5928, 0.0345], ["O", "2i", 0.405, 0.9397, 0.7974], ["N", "2i", 0.0431, 0.4439, 0.1859], ["N", "2i", 0.4043, 0.3231, 0.1193]]}}, "measured": ["Measured at 120 K: a = 6.416 Å, b = 7.956 Å, c = 11.957 Å, α = 77.57°, β = 80.84° and γ = 75.52° (Gelbrich et al., Acta Crystallographica C, 2010; COD 2017478). The relaxed volume is 5.7% smaller. In the measured cell, the relaxed fractional coordinates put every atom but H within 0.14 Å of its measured place, and every H within 0.28 Å. A measured place of H is often rough, above all where it was found with X-rays, which hardly see H and put it too near the atom that it is bonded to."], "notes_on_the_results": {"notes": ["DFT reaches this structure both by itself and after a learned potential has taken the relaxation's first steps. No distortion of lower symmetry was looked for, except any that an order of spins or orbitals brings, so the crystal may be unstable against one.", "Its volume ends 6% smaller than in the measured structure from which it began. The calculation leaves out thermal and zero-point expansion.", "The strongest bonds, judged by their lengths, form separate C₁₁H₁₆O₃N₂ groups, and the shortest contact between those is H–O at 1.82 Å. Between atoms other than H it is O–N at 2.84 Å.", "No moments survive from a start with parallel spins.", "The band gap is indirect, from the zone-boundary point k = (0.5, 0, 0) to the zone-boundary point k = (0, 0.5, 0.5). The least direct gap lies at the zone-boundary point k = (0, 0.5, 0.5). Here k is in the reciprocal axes of the conventional cell."]}, "run_times": {"relaxation_and_ground_state": ["The learned potential PET-MAD, first guess at the structure, which DFT may not use (64 atoms): 61 s on 4 vCPUs (AMD EPYC).", "r²SCAN+rVV10 single point, 2 runs (64 atoms, 18 k-points, spin-polarised): 13 to 14 s each on 16 vCPUs (AMD EPYC).", "r²SCAN+rVV10 relaxation, 3 runs (64 atoms): from 21 s (90 k-points, 2 steps) to 36 s (18 k-points, 15 steps) on 16 vCPUs (AMD EPYC), summing to 79 s.", "r²SCAN+rVV10 single point with band energies, 2 runs (64 atoms, 18 k-points): 20 s (bands at 82 k-points) and 23 s (bands at 60 k-points) on 16 vCPUs (AMD EPYC).", "Together these used 44 vCPU-minutes."]}}